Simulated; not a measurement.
{"formula": "Rb3K2IO6", "space_group": "C2/m", "property": "band gap under pressure", "method": {"name": "r²SCAN, from cells of slightly less and more volume with the shape and atoms relaxed, at 0 K", "program": "dft", "known_error": "In our tests of r²SCAN on nine mostly stiff crystals without moments, the gap's dE/d ln V was on average 1.0 eV from the measured one and its dE/dP 7 meV per GPa, though a soft crystal's error per GPa can be many times that."}, "notes": ["The slopes leave out spin–orbit coupling, which can change them.", "The remaining notes are on the crystal's structure and ground state.", "The gap in r²SCAN is typically 20 to 30% too narrow, by our tests."], "structure": {"cell": {"a": 6.507, "b": 11.102, "c": 6.475, "beta": 109.46}, "sites": [["Rb", "2a", 0, 0, 0], ["Rb", "4g", 0, 0.3252, 0], ["K", "4h", 0, 0.1653, 0.5], ["I", "2d", 0, 0.5, 0.5], ["O", "4i", 0.3229, 0, 0.6842], ["O", "8j", 0.1814, 0.378, 0.6794]], "relaxed_in": "r²SCAN", "starting_structure": "a calculated one from the Alexandria database"}, "values": {"gap_slope_with_pressure_meV_per_GPa": 118, "gap_slope_with_log_volume_eV": -4.72, "least_direct_gap_slope_with_log_volume_eV": -4.5, "hydrostatic_bulk_modulus_GPa": 40.0}, "ground_state": {"method": "r²SCAN", "program": "dft", "energy_above_hull_meV_per_atom": 1, "band_gap_eV": 2.39, "band_gap_with_spin_orbit_eV": 2.4, "magnetic_order": "none"}, "notes_on_the_results": {"notes": ["With 2% less and more volume (steps of 0.02 in ln V), and the shape and atoms relaxed, the pressure changes by +0.84 and −0.76 GPa, which is a bulk modulus of 40.0 GPa. Each 1% of volume changes a by 0.30%, b by 0.37% and c by 0.37%, and the angles too.", "The r²SCAN gap changes by +96 meV when squeezed and by −93 meV when stretched, so dE/d ln V is −4.72 eV and dE/dP is 118.0 meV per GPa.", "The least direct gap changes by +91 meV when squeezed and by −89 meV when stretched, so its dE/d ln V is −4.50 eV and its dE/dP is 112.3 meV per GPa."]}, "run_times": {"this_property": ["r²SCAN relaxation in a fixed cell, 9 runs (12 atoms, 192 k-points): from 5 s (2 steps) to 38 s (4 steps) on 16 vCPUs, summing to 2.9 min.", "r²SCAN single point with band energies, 3 runs (12 atoms, 36 k-points, bands at 56 k-points): 18 to 20 s each on 4 vCPUs (Intel Xeon), summing to 57 s.", "Together these used 50 vCPU-minutes."]}}